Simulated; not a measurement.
{"formula": "CaFeO3", "space_group": "P-1", "property": "band gap", "method": {"name": "HSE06, without phonons or spin–orbit coupling", "program": "dft", "known_error": "In our tests on 44 magnetic insulators of 3d metals, HSE06 missed the measured gap, mostly an edge of absorption, by 0.7 eV on average, and was usually too wide."}, "notes": ["Whether the gap is direct is judged in the zone of the magnetic cell, which is twice as large as the crystal's primitive cell and folds its bands.", "The remaining notes are on the crystal's structure and ground state.", "r²SCAN+U can choose the wrong magnetic order, or give one to a crystal that really has none."], "caution": "The crystal's structure or ground state is in some doubt; see the notes after the results.", "structure": {"cell": {"a": 5.072, "b": 5.363, "c": 5.576, "alpha": 62.11, "beta": 73.2, "gamma": 85.7}, "sites": [["Ca", "2i", 0.2016, 0.6639, 0.6535], ["Fe", "1a", 0, 0, 0], ["Fe", "1d", 0.5, 0, 0], ["O", "2i", 0.1772, 0.0626, 0.2274], ["O", "2i", 0.1881, 0.6829, 0.0714], ["O", "2i", 0.3692, 0.2166, 0.697]], "relaxed_in": "r²SCAN+U (U = 2.5 eV on Fe)", "starting_structure": "a guess, made by putting other elements into a known structure and scaling its cell"}, "values": {"band_gap_eV": 2.44, "gap_type": "indirect", "least_direct_gap_eV": 2.51, "sizes_of_the_largest_moments_within_atomic_spheres_μB": {"Fe": 3.22}}, "measured": ["Measured on CaFeO3 (Pnma): ordered moment 3.5 μB (for Fe, the larger of two Fe moments, in a spiral model, at 15 K, by neutron diffraction, on a powder)."], "ground_state": {"method": "r²SCAN+U", "program": "dft", "energy_above_hull_meV_per_atom": 137, "band_gap_eV": 1.3, "magnetic_order": "antiferromagnetic"}, "notes_on_the_results": {"notes": ["The remaining notes are on the crystal's structure and ground state.", "The crystal's relaxation began in space group P6_3/mmc with 10 atoms in the primitive cell, and didn't keep that symmetry.", "The crystal lies 137 meV per atom above another structure of this formula, one from the Materials Project in space group Pnma."]}, "run_times": {"this_property": ["HSE06 single point with band energies (20 atoms, 32 k-points, bands at 5 k-points, spin-polarised): 64 s on 16 vCPUs (Intel Xeon)."]}}